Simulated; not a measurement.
{"formula": "CsLi2Br3", "space_group": "Immm", "property": "refractive index and optical absorption", "method": {"name": "r²SCAN+rVV10 by independent particles, moved to HSE06's gap, without excitons, local fields, phonons or spin–orbit coupling", "program": "dft", "known_error": "In our tests on 54 crystals with direct gaps over 1.2 eV, it missed the refractive index measured below the gap by 3% on average, while Abbe numbers were about a quarter too high, and absorption near the edge was often only half the measured."}, "notes": ["The onsets rest on HSE06's gap, which is too narrow in such halides, and leave out excitons, which lower a real edge and so take back part of that error. In our tests on five, that gap lay from 1.5 eV under the measured edge of absorption to 0.3 above it.", "The remaining notes are on the crystal's structure and ground state.", "The gap of a halide in r²SCAN+rVV10 is typically 25 to 35% too narrow, by our tests."], "caution": "Some of these results are doubtful; see the notes after them.", "structure": {"cell": {"a": 4.655, "b": 5.577, "c": 13.09}, "sites": [["Cs", "2a", 0, 0, 0], ["Li", "4i", 0, 0, 0.3076], ["Br", "2c", 0.5, 0.5, 0], ["Br", "4j", 0.5, 0, 0.221]], "relaxed_in": "r²SCAN+rVV10", "starting_structure": "a calculated one from the Materials Project"}, "values": {"refractive_index_at_long_wavelengths": 1.73, "electronic_permittivity": 3.01, "refractive_index_at_589_nm": 1.76, "refractive_index_at_589_nm_by_polarisation": {"along a": 1.76, "along b": 1.77, "along c": 1.75}, "birefringence_at_long_wavelengths": 0.019, "birefringence_at_589_nm": 0.021, "abbe_number": 38, "onset_of_direct_absorption_at_1_per_μm_eV": 5.74, "onset_above_band_gap_eV": 0.13, "onset_of_direct_absorption_at_10_per_μm_eV": 6.5, "direct_absorption_at_589_nm_per_μm": 0, "efficiency_of_an_ideal_solar_cell_0.5_μm_thick_by_direct_absorption_percent": 0.0}, "ground_state": {"method": "r²SCAN+rVV10", "program": "dft", "energy_above_hull_meV_per_atom": 4, "magnetic_order": "none"}, "notes_on_the_results": {"notes": ["Every transition is moved up by 0.52 eV, which makes the least direct gap 5.61 eV, as in HSE06. That is also its band gap.", "The transition across r²SCAN+rVV10's least direct gap, at Γ, is allowed: its Kane energy 2|p|²/m is 2.59 eV, as a mean over polarisations (0.00 along a, 7.8 along b and 0.00 along c).", "Some polarisation reaches 1 per μm at 5.63 eV, and at 6.18 eV all of them do, a spread of 0.55 eV. By axis, it is first reached at 6.12 eV along a, 5.63 eV along b and 6.18 eV along c.", "Up to 13 eV, the mean ε₂, smoothed by 0.1 eV, has peaks of 5.0 at 8.1 eV, 5.0 at 9.7 eV and 4.5 at 10.6 eV.", "Spin–orbit coupling, which is left out, narrows the band gap by 0.08 eV, and may move the onsets by as much."]}, "run_times": {"this_property": ["HSE06 single point with band energies (6 atoms, 32 k-points, bands at 3 k-points): 5 s on 16 vCPUs (AMD EPYC).", "r²SCAN+rVV10 single point with independent-particle optics (6 atoms, 120 k-points, 60-point k-mesh for the optics, 49 bands, k·p interpolation between the k-points): 22 s on 4 vCPUs (AMD EPYC).", "r²SCAN+rVV10 single point with independent-particle optics (6 atoms, 120 k-points, 1 k-point for the optics, 18 empty bands): 14 s on 4 vCPUs (AMD EPYC).", "Together these used 3.7 vCPU-minutes."]}}